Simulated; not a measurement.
{"material": "amorphous Sb₃₈As₂₀Te₄₂", "nominal_atomic_percent": {"As": 20.0, "Sb": 38.0, "Te": 42.0}, "how_its_cells_were_made": "A learned potential (a NEP) cooled 6 melts of about 100 atoms (starting temperature 1200 K) at 0.7 to 6.3 K/ps, under 0.3 GPa, and another, PET-MAD, annealed them. VASP, in r²SCAN+rVV10 without spin, then relaxed each glass's atoms and volume at 0 K. The melts were cooled under a load, which was chosen to bring six trial glasses near their measured densities. So fast a quench leaves more disorder than a real glass has, and the composition may really crystallise or unmix.", "cell": "Number 1 of 6. One cell's values scatter about the glass's.", "atoms_in_the_cell": {"As": 20, "Sb": 38, "Te": 42}, "structure": {"method": "A learned potential's quench, last relaxed in r²SCAN+rVV10 by our DFT code.", "cubic_cell_side_angstrom": 14.838, "positions_angstrom": {"As": [[13.21, 4.59, 12.34], [2.4, 7.07, 10.62], [8.03, 4.59, 12.46], [9.91, 4.43, 5.52], [4.47, 7.11, 11.97], [9.98, 4.95, 10.98], [0.91, 7.68, 12.51], [13.73, 1.51, 9.42], [6.59, 13.21, 3.7], [11.72, 8.22, 10.71], [8.77, 5.14, 8.81], [9.83, 7.21, 11.91], [4.26, 10.65, 11.97], [10.74, 6.51, 14.12], [5.77, 0.61, 3.05], [1.18, 1.69, 8.39], [2.4, 8.97, 8.98], [2.6, 2.56, 4.91], [0.49, 1.78, 6.03], [9.19, 7.82, 0.71]], "Sb": [[6.77, 12.36, 1.11], [2.89, 8.21, 3.75], [0.8, 10.42, 6.73], [12.75, 9.77, 12.75], [11.66, 14.12, 1.05], [7.87, 9.93, 12.22], [14.46, 3.21, 1.38], [12.17, 11.31, 6.03], [2.97, 0.43, 3.3], [11.67, 13.13, 8.29], [14.04, 13.69, 9.93], [4.1, 1.61, 7.47], [11.62, 2.82, 4.17], [6.69, 7.79, 14.63], [13.72, 6.41, 10.47], [11.64, 6.41, 6.44], [9.51, 7.61, 7.98], [10.3, 1.96, 8.0], [0.05, 2.6, 11.59], [0.95, 6.14, 7.39], [14.27, 4.23, 5.8], [4.46, 0.31, 13.82], [5.24, 3.62, 10.22], [6.57, 3.05, 6.9], [11.58, 12.4, 11.93], [0.55, 5.31, 13.78], [7.2, 2.76, 4.15], [7.25, 13.35, 9.85], [9.2, 13.94, 4.5], [3.11, 8.27, 14.03], [14.22, 10.31, 2.57], [4.57, 8.24, 7.53], [6.26, 12.41, 12.46], [8.66, 9.88, 4.2], [5.86, 5.06, 0.58], [1.91, 11.51, 13.08], [9.11, 6.17, 3.65], [0.68, 14.69, 0.11]], "Te": [[2.77, 2.1, 0.49], [13.79, 12.09, 0.23], [9.75, 13.61, 13.74], [1.75, 4.12, 9.38], [3.94, 10.2, 5.51], [3.98, 12.94, 0.7], [13.35, 1.25, 13.76], [12.52, 4.58, 8.55], [11.95, 0.25, 6.33], [4.09, 14.19, 5.82], [12.25, 4.8, 2.29], [3.21, 6.1, 0.99], [4.02, 4.6, 12.6], [7.61, 7.5, 5.75], [9.8, 1.26, 2.51], [13.16, 9.38, 7.91], [11.06, 8.3, 3.97], [5.7, 5.04, 3.45], [6.35, 11.13, 8.28], [14.18, 0.76, 2.77], [9.54, 10.23, 14.51], [6.85, 0.89, 0.63], [10.67, 0.63, 10.38], [9.64, 11.13, 10.3], [7.93, 0.63, 7.14], [3.7, 11.32, 9.51], [1.9, 14.17, 12.19], [9.08, 11.4, 6.53], [14.71, 12.27, 4.65], [2.12, 10.27, 1.93], [6.54, 6.14, 9.76], [3.52, 5.9, 6.27], [14.47, 7.03, 0.94], [9.66, 4.12, 14.5], [0.25, 8.1, 4.79], [4.74, 0.04, 9.79], [7.37, 2.26, 11.5], [1.12, 13.28, 7.9], [0.1, 10.54, 11.01], [5.92, 9.52, 1.9], [1.32, 4.44, 3.51], [10.74, 12.07, 2.91]]}}, "density": {"method": "The volume that VASP's r²SCAN+rVV10 gave after the learned potential's quench.", "known_error": "It was about 4% under the measured density in 32 chalcogenide glasses and films.", "g_per_cm3": 5.84}, "thermal_conductivity": {"method": "Calculated by the harmonic theory of Allen and Feldman, in r²SCAN+rVV10 without spin, by our plane-wave PAW DFT code. That relaxed the cell's atoms again at its volume, to 0.003 eV/Å, and found its force constants by perturbation theory, at 300 eV and Γ. They were interpolated to 4×4×4 wavevectors. The long-ranged forces of the Born charges are left out in this cell, where the filled and empty levels at that k-point, which may be a defect's, lie within 0.5 eV, and the levels there are smeared by 0.05 eV. A mode's diffusivity sums its couplings to the others by the heat flux, and we gave that sum's delta function a Gaussian's standard deviation of 0.29 meV, which is four spacings of the lower half of the modes. The modes have Bose–Einstein statistics, and the structure is frozen at every temperature. Anharmonicity, the long free paths of sound waves, any electrons' heat and a film's interfaces are left out.", "known_error": "It usually reads low, and it failed its check on changes. For about 35 chalcogenide glasses and films at room temperature, it gave a median of about 0.75 of the measured value, and 0.6 to 1.15 for eight in ten. Most bulk selenides read about 0.7, as did Ge₂Sb₂Te₅, the best-measured film, while one laboratory's films and two Te-rich glasses mostly read high. It followed the changes among bulk Ge–Ga–Se glasses, but among like tellurides it did worse than assuming none. Other temperatures are unchecked, and many such glasses soften or crystallise below 600 K.", "at_300_k_w_per_m_k": 0.157, "along_x_y_and_z_at_300_k_w_per_m_k": [0.151, 0.152, 0.17], "by_temperature_w_per_m_k": {"100 K": 0.149, "150 K": 0.154, "200 K": 0.156, "250 K": 0.157, "300 K": 0.157, "400 K": 0.158, "500 K": 0.158, "600 K": 0.158}}, "notes_on_the_results": {"remarks": ["3 of the 6 melts showed Bragg peaks at first, and ended amorphous only when cooled again, faster."]}, "run_times": ["r²SCAN+rVV10 relaxation, perturbation theory and Allen–Feldman sums in our DFT code (100 atoms): 3,121 s on 16 vCPUs (AMD EPYC)."]}